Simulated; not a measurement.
{"formula": "ZrPt9In2", "space_group": "P4/mmm", "property": "plasma frequency and Fermi velocity", "method": {"name": "r²SCAN", "program": "The DFT code and BoltzTraP2 26.3.1", "known_error": "In our tests on 28 metals, its plasma frequencies missed the measured ones by 13% in the median and were mostly too high, most of all in the magnets Fe and FeSn, at 1.7 and 2.6 times the measured."}, "notes": ["BoltzTraP2 interpolated the bands from 676 irreducible k-points. The sums over the Fermi surface are at 300 K, without spin–orbit coupling. The plasma frequency is Drude's, unscreened. All electrons are taken to have one mean free path λ, which isn't calculated. Correlations that make electrons heavier are left out."], "structure": {"cell": {"a": 4.023, "c": 12.012}, "sites": [["Zr", "1a", 0, 0, 0], ["Pt", "1c", 0.5, 0.5, 0], ["Pt", "2e", 0, 0.5, 0.5], ["Pt", "2h", 0.5, 0.5, 0.3329], ["Pt", "4i", 0, 0.5, 0.1642], ["In", "2g", 0, 0, 0.3352]], "relaxed_in": "r²SCAN", "starting_structure": "a calculated one from the Alexandria database"}, "values": {"plasma_frequency_eV": 3.58, "rms_fermi_velocity_1e5_m_per_s": 3.73, "resistivity_times_mean_free_path_1e-16_ohm_m2": 16.0, "lowest_plasma_frequency_eV": 3.44, "highest_plasma_frequency_eV": 3.65, "resistivity_times_mean_free_path_along_best_axis_1e-16_ohm_m2": 15.1, "resistivity_times_mean_free_path_along_worst_axis_1e-16_ohm_m2": 18.1}, "ground_state": {"method": "r²SCAN", "program": "dft", "energy_above_hull_meV_per_atom": 0, "magnetic_order": "none"}, "notes_on_the_results": {"notes": ["The plasma frequency is 3.65 eV in the ab plane and 3.44 along c, with a root mean square of 3.58. On their own k-mesh, these sums have 0.57 states per eV and atom at the Fermi level.", "The resistivity times λ is 15.1 × 10⁻¹⁶ Ω m² in the ab plane and 18.1 along c, with a harmonic mean of 16.0."]}, "run_times": {"this_property": ["r²SCAN single point with band energies (12 atoms, 256 k-points, bands at 50 k-points): 25 s on 4 vCPUs (AMD EPYC).", "r²SCAN single point with band energies, 6 runs (12 atoms, 256 k-points): from 13 s (bands at 115 k-points) to 27 s (bands at 320 k-points) on 16 vCPUs (AMD EPYC), summing to 2.1 min.", "BoltzTraP2, band interpolation and Boltzmann transport, 4 runs (12 atoms, 9 bands): from 4 s (50 irreducible k-points) to 7 s (676 irreducible k-points) on 4 vCPUs (AMD EPYC), summing to 21 s.", "Together these used 36 vCPU-minutes."]}}